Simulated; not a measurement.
{"property": "core-level binding energies and their shifts (XPS)", "surface": "bare Ni(111)", "species": "What this step leaves on the surface.", "step": "Dissociative adsorption, on bare Ni(111): ZnEt₂ dissociates at its bond to Et", "equation": "ZnEt₂ → ZnEt* + Et*", "notation": "A star marks what is bound to the surface. Et is ethyl.", "molecules": ["ZnEt₂, diethylzinc (DEZ)"], "structure_from": "r²SCAN+rVV10 in our DFT code relaxed it, after a search with a learned potential. In that functional the step's energy is -2.33 eV, where a negative one is downhill. That doesn't show that the step occurs, and the product may have lower forms.", "series": ["Core levels after a step on several surfaces: ZnEt₂ dissociates at its bond to Et, changing the surface"], "slab": "The slab was cut from the bulk crystal, with 4 atomic layers. The lowest 2 are held at the bulk's places. Here its cell has 64 Ni, Zn, 4 C and 10 H in all, on 0.83 nm², which makes 1.20 of the added species per nm².", "definition": "A binding energy is the energy that takes one electron out of that atom's core shell, with the other electrons relaxed and the nuclei held, as in the main line of an X-ray photoelectron spectrum (XPS). It counts from the Fermi level. For a shift from a gas, the clean face's work function is added. A shift is this line less the other, so that a positive one is a higher binding energy. Its initial-state part is the change in the depth of the shell's Kohn–Sham level without a hole, and its final-state part is the rest, which is negative where the hole is better screened. Satellites, multiplets and vibrations are left out.", "method": "Plane-wave PAW DFT in VASP 6.6.1, in r²SCAN, RPBE and PBEsol, all on that one structure, with a cutoff of 450 eV, real-space projectors, Gaussian smearing of 0.15 eV, a shifted 3×3 mesh, and the Coulomb kernel cut off across the vacuum. The PAW files are Ni, Zn, C and H. Each energy is the difference of two self-consistent total energies, with and without the hole (ΔSCF). The hole is spherical and has no spin, and the rest of the core is frozen. The runs are spin-polarised, with a free moment. The electron goes to the Fermi level. Our own classical correction, for a charge and its mirror image with the calculated dipole, takes out the repulsion of the hole's periodic images. Charges are Bader's, from critic2, and count the hole's own. They're only a rough guide to a shift, since a hole makes its atom's basin swell, and the border between two atoms of one element moves easily. So a species' gain of Bader electrons overstates what the hole draws from the slab, most of all where its atom is bonded to the surface. A bond here is a distance within about 0.4 Å of the sum of two covalent radii.", "scale": "The calculation gives only differences, so each functional is made to match one measured line of each element, which no shift depends on: Zn 2p3/2 at 1021.8 eV from the Fermi level in zinc (as given by the X-Ray Data Booklet); C 1s at 290.84 eV in CH4 gas (as given by Wang and Chong, 2025); Ni 2p3/2 at 852.8 eV from the Fermi level in NiAl (as given by Hsu et al., 1988).", "known_errors": "Our lab check was on faces of metals, clean and with atoms or small molecules. r²SCAN missed 19 measured shifts of the substrate's own top atoms by 0.07 eV on average, or 20% of their mean size (RPBE by 0.06 eV and PBEsol by 0.06 eV), and by 0.1 at most, and had the right sign in 15 of the 15 of 0.2 eV or more. It missed 34 binding energies by 0.20 eV on average, or 0.05% (RPBE by 0.26 eV and PBEsol by 0.27 eV), and by 0.7 at most. In a change of those from one species or surface to another it missed by 0.29 eV, or 23% of the changes' mean size. That met our own marks. It had no case like this one, with such a species on this sort of substrate, so these values' errors may be larger. The scale of Zn and Ni is set in a metallic crystal, and carries over to other materials less well. On such scales r²SCAN's binding energies of gases were off from measurements by -0.1 to +0.1 eV for Sn, -1.2 to -0.3 eV for Ti, -1.1 to -0.3 eV for Cr, +0.3 to +0.4 eV for Fe and +0.2 to +0.9 eV for Co (at most 0.3%), and no other element was tested. A distance between such a line and another element's has that error too, and shifts between like compounds should be surer. On the molecules by which we chose the PAW files, r²SCAN's shifts differed on average from those of all-electron PySCF, whose whole core relaxes, by 0.14 eV for Zn (6%; 3 molecules; 0.29 eV in the final-state part alone), 0.05 eV for C (1%; 10 molecules; 0.03 eV in the final-state part alone) and 0.08 eV for Ni (8%; 3 molecules; 0.23 eV in the final-state part alone). In tests on Al, Cu or Ru, a line moved by 0.02 eV on average and 0.07 at most with the holes twice as far apart, at the same coverage (6 holes, in PBEsol); by 0.01 eV on average and 0.02 at most with a finer k-mesh (6 holes, in PBEsol); by 0.04 eV on average and 0.14 at most with a cutoff of 600 eV and exact projectors (6 holes, in r²SCAN). At the top of a tall species the holes' distance moved one by 0.11 eV. No thicker slab of a metal was tested. No shift of a surface species from a free molecule was checked against measurements, and such a one also has the error of the face's vacuum level. The lines are for this coverage, and include the field of the species in the other cells. In three PBEsol tests outside metals, a quarter of the coverage moved a line by 0.14 to 0.37 eV, or 14 to 27% of the species' change to the vacuum level. A line also depends on its structure: bonds 0.02 Å shorter moved one molecule's Hf 4f by 0.22 eV.", "substrate": {"about": "Its own lines are of a hole in a supercell of 27 atoms of the bulk crystal, at the slab's calculated lattice. The scales' crystals have lattices of their own, so even a pure metal's line can differ a little from the one that sets its scale.", "binding_energy_eV": {"Ni 2p3/2": {"r²SCAN": 852.14, "RPBE": 852.08, "PBEsol": 852.1}}, "clean_face's_work_function_eV": {"r²SCAN": 4.94, "RPBE": 4.91, "PBEsol": 5.32}, "work_function_with_the_species_in_r²SCAN_eV": 4.39}, "lines": [{"line": "Zn 2p3/2", "atom": "Zn1", "which_is": "Zn in C2H5Zn, bonded to C, and to 3 Ni of the surface", "atoms_like_it_with_itself": 1, "bond_lengths_ang": {"C": [1.96], "surface Ni": [2.44, 2.45, 2.45]}, "height_over_the_clean_face's_outermost_heavy_atom_ang": 2.0, "binding_energy_eV": {"r²SCAN": 1020.98, "RPBE": 1020.99, "PBEsol": 1020.94}, "shifts": [{"from": "free ZnEt2's Zn bonded to 2 C", "eV": {"r²SCAN": -2.51, "RPBE": -2.39, "PBEsol": -2.1}, "initial-state_part_in_r²SCAN_eV": 0.62, "final-state_part_in_r²SCAN_eV": -3.13}], "in_r²SCAN": {"bader_charge_without_and_with_the_hole_e": [0.5, 0.81], "species'_gain_of_bader_electrons_with_the_hole": 0.76, "correction_for_the_hole's_images_already_included_eV": -0.01}}, {"line": "C 1s", "atom": "C2", "which_is": "C in C2H5, bonded to 2 H and C, and to 3 Ni of the surface", "atoms_like_it_with_itself": 1, "bond_lengths_ang": {"H": [1.13, 1.13], "C": [1.54], "surface Ni": [2.06, 2.14, 2.17]}, "height_over_the_clean_face's_outermost_heavy_atom_ang": 1.6, "binding_energy_eV": {"r²SCAN": 284.02, "RPBE": 284.09, "PBEsol": 284.16}, "shifts": [{"from": "free ZnEt2's C bonded to 2 H, C and Zn", "eV": {"r²SCAN": -0.5, "RPBE": -0.43, "PBEsol": -0.13}, "initial-state_part_in_r²SCAN_eV": 2.63, "final-state_part_in_r²SCAN_eV": -3.13}], "in_r²SCAN": {"bader_charge_without_and_with_the_hole_e": [-0.34, -1.12], "species'_gain_of_bader_electrons_with_the_hole": 0.73, "correction_for_the_hole's_images_already_included_eV": -0.01}}, {"line": "C 1s", "atom": "C3", "which_is": "C in C2H5Zn, bonded to 2 H, C and Zn", "atoms_like_it_with_itself": 1, "bond_lengths_ang": {"H": [1.09, 1.09], "C": [1.53], "Zn": [1.96]}, "height_over_the_clean_face's_outermost_heavy_atom_ang": 3.9, "binding_energy_eV": {"r²SCAN": 283.13, "RPBE": 283.24, "PBEsol": 283.21}, "shifts": [{"from": "free ZnEt2's C bonded to 2 H, C and Zn", "eV": {"r²SCAN": -1.39, "RPBE": -1.29, "PBEsol": -1.08}, "initial-state_part_in_r²SCAN_eV": 0.81, "final-state_part_in_r²SCAN_eV": -2.2}], "in_r²SCAN": {"bader_charge_without_and_with_the_hole_e": [-0.3, -1.11], "species'_gain_of_bader_electrons_with_the_hole": 0.69, "correction_for_the_hole's_images_already_included_eV": -0.19}}, {"line": "C 1s", "atom": "C4", "which_is": "C in C2H5, bonded to 3 H and C", "atoms_like_it_with_itself": 1, "bond_lengths_ang": {"H": [1.09, 1.09, 1.1], "C": [1.54]}, "height_over_the_clean_face's_outermost_heavy_atom_ang": 2.8, "binding_energy_eV": {"r²SCAN": 284.37, "RPBE": 284.34, "PBEsol": 284.23}, "shifts": [{"from": "free ZnEt2's C bonded to 3 H and C", "eV": {"r²SCAN": -1.06, "RPBE": -1.08, "PBEsol": -0.85}, "initial-state_part_in_r²SCAN_eV": 1.36, "final-state_part_in_r²SCAN_eV": -2.42}], "in_r²SCAN": {"bader_charge_without_and_with_the_hole_e": [-0.03, -1.08], "species'_gain_of_bader_electrons_with_the_hole": 0.56, "correction_for_the_hole's_images_already_included_eV": -0.05}}, {"line": "C 1s", "atom": "C5", "which_is": "C in C2H5Zn, bonded to 3 H and C", "atoms_like_it_with_itself": 1, "bond_lengths_ang": {"H": [1.09, 1.09, 1.1], "C": [1.53]}, "height_over_the_clean_face's_outermost_heavy_atom_ang": 4.0, "doubt": "With a hole in every cell the work function is under 2 eV, so the species probably draws too many electrons. In one such test, putting the holes twice as far apart cut those by 30%, and the line by 0.11 eV. The hole draws much of an electron from the slab, although it lies over 4 Å above the surface. That state may be weak in a spectrum, whose main line would then lie higher.", "binding_energy_eV": {"r²SCAN": 284.28, "RPBE": 284.36, "PBEsol": 284.18}, "shifts": [{"from": "free ZnEt2's C bonded to 3 H and C", "eV": {"r²SCAN": -1.15, "RPBE": -1.07, "PBEsol": -0.91}, "initial-state_part_in_r²SCAN_eV": 0.62, "final-state_part_in_r²SCAN_eV": -1.77}], "in_r²SCAN": {"bader_charge_without_and_with_the_hole_e": [0.01, -1.09], "species'_gain_of_bader_electrons_with_the_hole": 0.55, "correction_for_the_hole's_images_already_included_eV": -0.25}}, {"line": "Ni 2p3/2", "atom": "Ni6", "which_is": "surface Ni bonded to H and 9 Ni, and to C of the species", "atoms_like_it_with_itself": 2, "bond_lengths_ang": {"H": [1.84], "Ni": "2.43 to 2.51", "species C": [2.17]}, "height_over_the_clean_face's_outermost_heavy_atom_ang": 0.0, "doubt": "The atom has a moment, so its measured line is split by the hole's spin, and this is only about the mean of those parts.", "binding_energy_eV": {"r²SCAN": 851.99, "RPBE": 851.91, "PBEsol": 851.94}, "shifts": [{"from": "the substrate's own line", "eV": {"r²SCAN": -0.15, "RPBE": -0.16, "PBEsol": -0.17}, "initial-state_part_in_r²SCAN_eV": -0.17, "final-state_part_in_r²SCAN_eV": 0.02}], "in_r²SCAN": {"bader_charge_without_and_with_the_hole_e": [0.1, 0.24], "moment_without_and_with_the_hole_muB": [0.69, -0.04], "correction_for_the_hole's_images_already_included_eV": 0.0}}, {"line": "Ni 2p3/2", "atom": "Ni7", "which_is": "surface Ni bonded to 9 Ni, and to C of the species", "atoms_like_it_with_itself": 1, "bond_lengths_ang": {"Ni": "2.44 to 2.49", "species C": [2.06]}, "height_over_the_clean_face's_outermost_heavy_atom_ang": 0.1, "doubt": "The atom has a moment, so its measured line is split by the hole's spin, and this is only about the mean of those parts.", "binding_energy_eV": {"r²SCAN": 852.11, "RPBE": 852.02, "PBEsol": 852.03}, "shifts": [{"from": "the substrate's own line", "eV": {"r²SCAN": -0.04, "RPBE": -0.05, "PBEsol": -0.07}, "initial-state_part_in_r²SCAN_eV": -0.27, "final-state_part_in_r²SCAN_eV": 0.23}], "in_r²SCAN": {"bader_charge_without_and_with_the_hole_e": [0.1, 0.25], "moment_without_and_with_the_hole_muB": [0.59, -0.02], "correction_for_the_hole's_images_already_included_eV": 0.0}}, {"line": "Ni 2p3/2", "atom": "Ni8", "which_is": "surface Ni bonded to 9 Ni, and to Zn of the species", "atoms_like_it_with_itself": 3, "bond_lengths_ang": {"Ni": "2.40 to 2.46", "species Zn": [2.45]}, "height_over_the_clean_face's_outermost_heavy_atom_ang": 0.0, "doubt": "The atom has a moment, so its measured line is split by the hole's spin, and this is only about the mean of those parts.", "binding_energy_eV": {"r²SCAN": 851.98, "RPBE": 851.9, "PBEsol": 851.91}, "shifts": [{"from": "the substrate's own line", "eV": {"r²SCAN": -0.16, "RPBE": -0.18, "PBEsol": -0.2}, "initial-state_part_in_r²SCAN_eV": -0.36, "final-state_part_in_r²SCAN_eV": 0.2}], "in_r²SCAN": {"bader_charge_without_and_with_the_hole_e": [-0.11, 0.08], "moment_without_and_with_the_hole_muB": [0.6, -0.04], "correction_for_the_hole's_images_already_included_eV": 0.0}}], "agreement_of_the_functionals": {"shifts_whose_sign_they_agree_on": 7, "shifts_whose_sign_they_disagree_on": 0, "other_shifts_within_0.1_eV_of_zero_in_one_or_more": 1, "their_mean_span": "0.21 eV, or 24% of the shifts' mean size"}, "clean_face's_top_atoms'_binding_energies_in_r²SCAN_eV": ["Ni bonded to 9 Ni, 0.0 Å deep: 851.83", "Ni bonded to 12 Ni, 2.0 Å deep: 852.06"], "structure": {"about": "In Å, with z along the outward normal. The atoms with lines are numbered, and the rest of the species and the slab's nearest atoms follow.", "cell_ang": [[9.801, 0.0, 0.0], [-4.901, 8.488, 0.0], [0.0, 0.0, 22.0]], "atoms": ["Zn1 0.00 0.00 0.00", "C2 2.40 -4.22 -0.34", "C3 -0.36 -0.32 1.90", "C4 1.49 -3.72 0.79", "C5 -1.51 -1.32 2.04", "Ni6 3.70 -3.50 -1.92", "Ni7 1.25 -3.54 -1.91", "Ni8 0.01 -1.41 -2.00", "H -1.74 -1.52 3.09", "H -2.42 -0.96 1.57", "H -1.27 -2.28 1.57", "H 0.56 -0.69 2.37", "H -0.60 0.64 2.37", "H 1.92 -3.96 1.77", "H 1.34 -2.64 0.75", "H 0.50 -4.19 0.74", "H 2.57 -5.32 -0.14", "H 3.42 -3.78 -0.12", "Ni 2.44 -5.67 -1.92", "Ni 0.03 -2.82 -3.94", "Ni -1.21 -0.69 -3.98", "Ni 1.23 -0.69 -3.98", "Ni 4.89 -2.82 -3.93", "Ni 2.45 -1.36 -1.98", "Ni 1.23 0.72 -1.98", "Ni 4.92 -1.39 -1.97", "Ni -1.22 0.72 -2.00", "Ni 6.14 -3.52 -1.97", "Ni -1.22 -3.53 -1.99", "Ni -2.44 -1.40 -1.97", "Ni 1.24 -4.93 -3.95", "Ni 2.45 -2.82 -3.95", "Ni 3.68 -4.94 -3.95", "Ni -0.03 -5.66 -1.99", "Ni 4.95 -5.67 -1.99", "Ni 6.12 0.71 -1.97", "Ni -2.44 -2.81 -3.96", "Ni 4.90 -7.06 -3.97", "Ni 3.68 -0.70 -3.96", "Ni 6.13 -4.94 -3.96", "Ni -1.22 -4.94 -3.96"]}, "run_times": ["the ground state of a slab in VASP, in PBEsol and then RPBE and then r²SCAN (79 atoms): 9,410 s on 16 vCPUs (AMD EPYC).", "a core hole of a slab in VASP, in PBEsol and then RPBE and then r²SCAN, 8 runs (79 atoms): 4,586 to 12,445 s each on 16 vCPUs (AMD EPYC, Intel Xeon)."]}